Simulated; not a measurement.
{"formula": "UB2O6", "space_group": "C2/c", "property": "refractive index and optical absorption", "method": {"name": "r²SCAN with spin–orbit coupling, by independent particles, with the shift that would give HSE06's gap without the coupling, and without excitons, local fields or phonons", "program": "dft", "known_error": "In our tests it missed 15 measured gaps of compounds of Tl, Pb or Bi by 0.4 eV on average, mostly too low, and eight refractive indices were 4% too high."}, "notes": ["Each transition is smeared by 0.1 eV, which limits how well an onset is placed.", "The onsets share the error of HSE06's gap.", "The remaining notes are on the crystal's structure and ground state.", "Where empty 5f levels set the gap, that in r²SCAN+rVV10 can be far narrower than a hybrid functional's, and we haven't tested it against measurement.", "With spin–orbit coupling a gap in r²SCAN+rVV10 is usually too narrow, so it needn't be nearer the real one than the gap without."], "structure": {"cell": {"a": 12.511, "b": 4.169, "c": 10.215, "beta": 122.77}, "sites": [["U", "4e", 0, 0.2255, 0.25], ["B", "8f", 0.1998, 0.3682, 0.7511], ["O", "8f", 0.0913, 0.2307, 0.4565], ["O", "8f", 0.1046, 0.2586, 0.7608], ["O", "8f", 0.1994, 0.3021, 0.233]], "relaxed_in": "r²SCAN+rVV10", "starting_structure": "a measured one from the Crystallography Open Database"}, "values": {"refractive_index_at_long_wavelengths": 1.75, "electronic_permittivity": 3.07, "refractive_index_at_589_nm": 1.78, "refractive_index_at_589_nm_by_polarisation": {"along a": 1.73, "along b": 1.77, "perpendicular to the ab plane": 1.83}, "birefringence_at_long_wavelengths": 0.098, "birefringence_at_589_nm": 0.095, "abbe_number": 43, "onset_of_direct_absorption_at_1_per_μm_eV": 4.48, "onset_above_band_gap_eV": 0.07, "onset_of_direct_absorption_at_10_per_μm_eV": 5.23, "direct_absorption_at_589_nm_per_μm": 0, "efficiency_of_an_ideal_solar_cell_0.5_μm_thick_by_direct_absorption_percent": 0.0}, "ground_state": {"method": "r²SCAN+rVV10", "program": "dft", "energy_above_hull_meV_per_atom": 0, "magnetic_order": "none"}, "notes_on_the_results": {"notes": ["Every transition is moved up by 2.00 eV, which without the coupling would make the least direct gap 4.78 eV, as in HSE06. The coupling narrows r²SCAN's least direct gap by 0.37 eV, to 2.41 eV, which the shift makes 4.41 eV. It narrows r²SCAN's band gap by 0.37 eV, and the same change turns the 4.77 eV in HSE06 into 4.40 eV.", "Some polarisation reaches 1 per μm at 4.43 eV, and at 5.42 eV all of them do, a spread of 0.99 eV. The first polarisation lies along b and the last perpendicular to the ab plane, 90° apart.", "Up to 11 eV, the mean ε₂, smoothed, has peaks of 1.3 at 5.5 eV and 2.7 at 9.5 eV.", "Without the coupling, by the same functional and shift, absorption would reach 1 per μm at 4.84 eV, which is 0.07 eV above its band gap of 4.77 eV; the spread between polarisations would be 1.35 eV; the index at 589 nm would be 1.78; the Abbe number would be 43.7; a film's efficiency would be 0.0%.", "Local fields would lower the index and the absorption most for light polarised perpendicular to its layers. In our tests on four layered semiconductors, that index less the one within the layers was 0.2 to 0.6 too high, so a large birefringence may be half the real one, and a small one many times too small or of the wrong sign. With an empty 5f shell, the real absorption can begin far under HSE06's gap. UO₃'s begins about 1 eV under it (Wei et al., Chem. Sci. 16, 6744, 2025), and uranyl salts absorb from 2.5 eV (Skrodzki et al., Sci. Rep. 8, 11629, 2018), though our HSE06 gives UO₂F₂ a gap of 5.0 eV. r²SCAN misplaces the f levels of uranium, so the transitions from or to them are unreliable.", "A uranyl group also absorbs light from about 2.5 eV (Skrodzki et al., 2018, Sci. Rep. 8, 11629), by an excitation within the group, which a band gap leaves out."]}, "run_times": {"this_property": ["r²SCAN single point (18 atoms, 48 k-points): 14 s on 4 vCPUs (AMD EPYC).", "r²SCAN single point (18 atoms, 180 k-points): 10 s on 16 vCPUs (AMD EPYC).", "r²SCAN single point with band energies (18 atoms, 48 k-points, bands at 90 k-points): 10 s on 16 vCPUs (AMD EPYC).", "r²SCAN single point with band energies (18 atoms, 48 k-points, bands at 28 k-points): 16 s on 4 vCPUs (AMD EPYC).", "HSE06 single point with band energies (18 atoms, 54 k-points, bands at 5 k-points): 1.7 min on 16 vCPUs (AMD EPYC).", "r²SCAN+SOC single point with band energies (18 atoms, 48 k-points, with a search for the band edges over many further k-points): 3.7 min on 16 vCPUs (AMD EPYC).", "r²SCAN+SOC single point with independent-particle optics (18 atoms, 81 k-points, 2,187-point k-mesh for the optics, 150 empty bands): 27 min on 32 vCPUs (AMD EPYC).", "r²SCAN single point with independent-particle optics (18 atoms, 81 k-points, 2,187-point k-mesh for the optics, 75 empty bands): 3.8 min on 16 vCPUs (AMD EPYC).", "r²SCAN single point with independent-particle optics (18 atoms, 80 k-points, 75 empty bands): 4.6 min on 4 vCPUs (AMD EPYC).", "Together these used 17 vCPU-hours."]}}